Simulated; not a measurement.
{"material": "amorphous Y₀.₇Al₀.₃O₁.₀₉N₀.₂₇ on monolayer WS₂", "family": "amorphous insulators on monolayer channels", "design": {"channel": "WS2", "host": "Y", "guest": "Al", "share": 0.3, "nitrogen": 0.2}, "what": "one periodic stack of amorphous Y₀.₇Al₀.₃O₁.₀₉N₀.₂₇ and monolayer WS₂, with two interfaces", "formula": "Al15W12Y35H8N14O58S24", "method": "A stack is periodic, with one perfect trigonal prismatic sheet of 12 formula units between the two faces of a film of the insulator. The film was melted and quenched alone by the learned potential PET-MAD, with every mass set to 25 u, and four hydrogens on each face, which extra anions balance (two H₂O in an oxide). Restraints kept it within 21 Å, the anions apart, and each hydrogen on an anion near its face. That potential, with D3's dispersion, laid the sheet on the film and set the stack's height. Then r²SCAN+rVV10 relaxed its atoms for up to about eight steps at Γ, and r²SCAN at one other k-point lined up the sheet and the film's middle by the potentials at their atoms. The insulator's edges are medians over 6 cells of the glass alone, which PET-MAD quenched and r²SCAN relaxed. They are from PBE0 with 1/ε∞ of exact exchange, in one snapshot of PET-MAD's zero-point and 300 K vibrations. The sheet is cut from the 2H crystal, as r²SCAN+rVV10 relaxes that. Its edges are the free sheet's in HSE06, each moved as spin–orbit coupling moves r²SCAN's. The code is our DFT code, but for the crystal, the spin–orbit shifts and the glass's ε∞, which are VASP's.", "check_against_measurements": {"summary": "This method failed its check, against 20 barriers for holes by photoemission on MoS₂ and WS₂ of one or more layers. A change of insulator was 1.31 eV off (root mean square), where 0.5 was allowed and predicting no change gives 1.28. The values were 1.0 eV off, and the worst, one each of TiO₂ and ZnO, 2.5 eV. Three changes of channel on silica were 0.95 eV off, against 0.57. Six conduction edges by internal photoemission were from 0.4 eV too low to 1.4 eV too high. These figures are from before hydrogen was tethered to the anions in the melt. The channel's gap, which the barrier for electrons subtracts, is unchecked, as are the density, the permittivity and the bonds.", "properties": {}}, "caveats": ["The barriers rest on the dipoles of the film's faces, which the potential and the assumed amount of hydrogen set, and the standard errors leave that out. The potential feels no long-range field, and nothing keeps a film unpolarised. So a stack's barriers are for the film's middle, between faces whose own can differ by 2 eV. An insulator that is grown on a sheet may meet it quite differently, and its screening of the sheet's gap isn't included.", "A stack has a gap if r²SCAN gives it over 0.3 eV at its one k-point. The others are averaged in, and the mean is unsound if they are the majority.", "By our own rule, a cell is partly crystallised if its cations' strongest Bragg peak is over half a perfect crystal's. Glassy ones have 0.15 to 0.4 of it, and some lie between.", "The hybrid's gaps of these glasses can miss those of real films by about 2 eV either way. Silica's is 9.9 eV against a measured 8.9 (Afanas'ev and Stesmans, 2000).", "The quick quench leaves defects in some films, such as molecules of water, or silicon with under four anions."], "against_photoemission": "This very pair wasn't compared. In the check's Y₂O₃ on monolayer WS₂, the barrier for holes is 1.40 eV below one group's measured value. Nitrogen moves the valence edge, and this design may miss by another amount.", "this_stack": {"electron_barrier_ev": 3.018, "hole_barrier_ev": -0.642, "r2scan_gap_at_one_k_point_ev": 0.523}, "mean_of_all_stacks": {"electron_barrier_ev": 2.818, "hole_barrier_ev": -0.444, "percent_with_a_gap": 75.0}, "partly_crystallised": false, "strongest_bragg_peak_of_the_cations": 0.345, "closest_pair_across_without_hydrogen": {"atoms": "S–O", "angstrom": 2.61}, "hydrogens_on_no_anion": 0, "oxygens_with_two_or_more_hydrogens": 0, "quench_ps": 13.8, "structure_from_learned_potential": {"lattice_angstrom": [[10.97, 0.0, 0.0], [-5.485, 9.5, 0.0], [0.0, 0.0, 25.17]], "sites_fractional": [["W", 0.1084, 0.6458, 0.0648], ["S", 0.7776, 0.3131, 0.0018], ["S", 0.7763, 0.3127, 0.1264], ["W", 0.2765, 0.9803, 0.0635], ["S", 0.9423, 0.6472, 0.0031], ["S", 0.9404, 0.6444, 0.1263], ["W", 0.1096, 0.1471, 0.0638], ["S", 0.7747, 0.8123, 0.004], ["S", 0.7765, 0.812, 0.128], ["W", 0.2774, 0.4794, 0.0656], ["S", 0.9404, 0.1435, 0.0022], ["S", 0.944, 0.147, 0.1267], ["W", 0.4429, 0.8125, 0.0653], ["S", 0.1104, 0.4793, 0.0039], ["S", 0.1085, 0.4795, 0.1274], ["W", 0.4419, 0.3119, 0.0633], ["S", 0.1078, 0.9782, 0.0017], ["S", 0.1077, 0.9797, 0.1246], ["W", 0.6087, 0.6463, 0.0653], ["S", 0.2763, 0.3144, 0.0019], ["S", 0.2768, 0.3113, 0.1265], ["W", 0.7752, 0.9791, 0.0659], ["S", 0.443, 0.6465, 0.003], ["S", 0.4431, 0.6466, 0.128], ["W", 0.61, 0.1467, 0.0641], ["S", 0.2756, 0.8104, 0.003], ["S", 0.2747, 0.814, 0.1258], ["W", 0.7763, 0.4784, 0.0638], ["S", 0.4436, 0.1459, 0.0012], ["S", 0.4436, 0.1472, 0.1253], ["W", 0.9412, 0.8119, 0.0647], ["S", 0.6103, 0.4814, 0.002], ["S", 0.609, 0.4771, 0.125], ["W", 0.9421, 0.3116, 0.0645], ["S", 0.6084, 0.9786, 0.0034], ["S", 0.6085, 0.9806, 0.1275], ["O", 0.176, 0.1948, 0.7165], ["Y", 0.5526, 0.0807, 0.5737], ["O", 0.3533, 0.549, 0.7156], ["O", 0.1528, 0.1591, 0.3085], ["Y", 0.7321, 0.267, 0.3286], ["Al", 0.8122, 0.323, 0.5316], ["Y", 0.8214, 0.7164, 0.2605], ["Al", 0.5552, 0.2006, 0.4478], ["O", 0.0402, 0.749, 0.2392], ["Y", 0.4987, 0.0231, 0.7268], ["N", 0.9713, 0.857, 0.3184], ["Al", 0.9772, 0.4676, 0.7523], ["N", 0.2683, 0.0282, 0.231], ["O", 0.5801, 0.5216, 0.2438], ["Y", 0.089, 0.5926, 0.2706], ["Y", 0.2975, 0.614, 0.6408], ["O", 0.2653, 0.9551, 0.3313], ["O", 0.3777, 0.685, 0.8521], ["Al", 0.1744, 0.0462, 0.7429], ["O", 0.471, 0.8849, 0.5235], ["Y", 0.5101, 0.9327, 0.8499], ["O", 0.2315, 0.7458, 0.4412], ["O", 0.0521, 0.6372, 0.3532], ["Y", 0.233, 0.0954, 0.5027], ["O", 0.8445, 0.4167, 0.5952], ["O", 0.8858, 0.8017, 0.894], ["O", 0.0779, 0.6325, 0.7187], ["N", 0.798, 0.4484, 0.7528], ["Y", 0.7256, 0.3946, 0.6682], ["O", 0.3652, 0.071, 0.4413], ["O", 0.4209, 0.6373, 0.4573], ["N", 0.4566, 0.4683, 0.3417], ["O", 0.5688, 0.138, 0.8075], ["O", 0.04, 0.753, 0.8235], ["Y", 0.8463, 0.798, 0.4788], ["Y", 0.0792, 0.2681, 0.7754], ["O", 0.5842, 0.9014, 0.771], ["O", 0.3422, 0.0386, 0.5631], ["O", 0.0313, 0.8874, 0.7178], ["Y", 0.1726, 0.8224, 0.6671], ["Y", 0.4956, 0.4963, 0.4278], ["Al", 0.5693, 0.4244, 0.3045], ["O", 0.8785, 0.6836, 0.4162], ["Y", 0.9316, 0.0111, 0.876], ["O", 0.6495, 0.155, 0.657], ["N", 0.8607, 0.07, 0.346], ["O", 0.7786, 0.6478, 0.6722], ["O", 0.1039, 0.0537, 0.4023], ["O", 0.6565, 0.0725, 0.281], ["Y", 0.1388, 0.3247, 0.55], ["O", 0.5588, 0.3289, 0.4047], ["O", 0.0778, 0.3226, 0.3972], ["O", 0.9261, 0.3737, 0.2819], ["O", 0.0174, 0.5867, 0.9069], ["N", 0.6267, 0.2651, 0.5154], ["N", 0.6947, 0.9082, 0.884], ["O", 0.8034, 0.9805, 0.6909], ["Y", 0.881, 0.1907, 0.6509], ["O", 0.6238, 0.105, 0.4114], ["Al", 0.0287, 0.5135, 0.5804], ["Al", 0.1195, 0.211, 0.4317], ["O", 0.9497, 0.3111, 0.7206], ["O", 0.6459, 0.601, 0.5006], ["N", 0.0064, 0.1324, 0.4884], ["O", 0.225, 0.5075, 0.2876], ["Y", 0.3429, 0.1921, 0.3649], ["Y", 0.2376, 0.8214, 0.527], ["O", 0.2989, 0.2945, 0.445], ["N", 0.0177, 0.1345, 0.6028], ["O", 0.0777, 0.8702, 0.4892], ["Al", 0.1286, 0.907, 0.2786], ["N", 0.1068, 0.4787, 0.8016], ["Y", 0.0686, 0.3002, 0.3095], ["Y", 0.453, 0.636, 0.2913], ["Y", 0.5574, 0.7371, 0.5323], ["O", 0.7893, 0.1472, 0.5523], ["Y", 0.0814, 0.5126, 0.4291], ["Al", 0.8939, 0.0593, 0.5475], ["N", 0.0022, 0.4342, 0.511], ["N", 0.1601, 0.6892, 0.5951], ["O", 0.372, 0.8193, 0.683], ["O", 0.7949, 0.8741, 0.558], ["Y", 0.6491, 0.6842, 0.8544], ["Y", 0.5364, 0.4204, 0.562], ["Y", 0.2986, 0.6753, 0.7671], ["O", 0.3098, 0.9366, 0.8879], ["Y", 0.8182, 0.1061, 0.4299], ["Y", 0.6348, 0.3568, 0.812], ["Y", 0.5423, 0.5561, 0.6821], ["Y", 0.9014, 0.8835, 0.6416], ["Y", 0.2589, 0.1634, 0.6365], ["O", 0.094, 0.4179, 0.6172], ["Y", 0.1625, 0.525, 0.883], ["Al", 0.6928, 0.9469, 0.311], ["O", 0.3396, 0.7709, 0.2455], ["O", 0.7034, 0.8881, 0.4534], ["Y", 0.4372, 0.9918, 0.2768], ["Y", 0.4694, 0.845, 0.4278], ["Y", 0.8874, 0.6877, 0.7555], ["O", 0.8976, 0.0628, 0.7973], ["O", 0.518, 0.2409, 0.2997], ["O", 0.312, 0.2808, 0.5566], ["O", 0.743, 0.7685, 0.7787], ["O", 0.5123, 0.4714, 0.8], ["O", 0.7576, 0.5146, 0.315], ["N", 0.4699, 0.5928, 0.6011], ["O", 0.8594, 0.4031, 0.3971], ["Al", 0.206, 0.905, 0.8292], ["Y", 0.1171, 0.8425, 0.4002], ["Al", 0.8684, 0.5588, 0.3719], ["O", 0.1105, 0.2676, 0.8733], ["O", 0.106, 0.9391, 0.615], ["O", 0.754, 0.5502, 0.8573], ["Al", 0.9299, 0.6674, 0.8793], ["O", 0.3121, 0.0488, 0.7024], ["Al", 0.9989, 0.0209, 0.3417], ["N", 0.5166, 0.3584, 0.6466], ["O", 0.6858, 0.8072, 0.2733], ["O", 0.18, 0.0464, 0.8123], ["O", 0.3239, 0.8832, 0.789], ["Al", 0.7562, 0.9322, 0.7583], ["O", 0.5153, 0.8359, 0.3416], ["H", 0.2961, 0.1311, 0.234], ["H", 0.2432, 0.0008, 0.1926], ["H", 0.5653, 0.4825, 0.2082], ["H", 0.3344, 0.7693, 0.2071], ["H", 0.1929, 0.2654, 0.8853], ["H", 0.4219, 0.4495, 0.786], ["H", 0.2851, 0.9508, 0.923], ["H", 0.6764, 0.8914, 0.924]]}, "structure_after_r2scan": {"lattice_angstrom": [[10.97, 0.0, 0.0], [-5.485, 9.5, 0.0], [0.0, 0.0, 25.17]], "sites_fractional": [["W", 0.0822, 0.5736, 0.0635], ["S", 0.7512, 0.2416, 1.0], ["S", 0.7527, 0.2406, 0.1255], ["W", 0.2518, 0.9085, 0.0639], ["S", 0.9163, 0.574, 0.0021], ["S", 0.9161, 0.5732, 0.1266], ["W", 0.0853, 0.0737, 0.0627], ["S", 0.7522, 0.7399, 0.0009], ["S", 0.7511, 0.7413, 0.1262], ["W", 0.2507, 0.4077, 0.0627], ["S", 0.918, 0.0725, 0.9999], ["S", 0.9181, 0.0743, 0.1248], ["W", 0.4177, 0.7406, 0.0635], ["S", 0.0843, 0.4098, 0.0004], ["S", 0.0834, 0.4062, 0.1252], ["W", 0.4171, 0.2408, 0.063], ["S", 0.0859, 0.9063, 0.0013], ["S", 0.0832, 0.9077, 0.1256], ["W", 0.5844, 0.5748, 0.0634], ["S", 0.2515, 0.2409, 0.0001], ["S", 0.2503, 0.2414, 0.1252], ["W", 0.7508, 0.9068, 0.0628], ["S", 0.4181, 0.575, 0.0006], ["S", 0.4169, 0.5735, 0.1258], ["W", 0.5863, 0.0747, 0.0629], ["S", 0.2498, 0.7396, 0.0013], ["S", 0.2498, 0.7397, 0.1253], ["W", 0.7511, 0.4074, 0.0636], ["S", 0.4189, 0.0754, 0.0011], ["S", 0.4222, 0.0762, 0.1248], ["W", 0.9179, 0.7407, 0.0639], ["S", 0.5845, 0.4081, 0.0009], ["S", 0.5833, 0.4066, 0.125], ["W", 0.9177, 0.2406, 0.0623], ["S", 0.5827, 0.9068, 0.0009], ["S", 0.5852, 0.908, 0.1257], ["O", 0.1862, 0.2195, 0.7193], ["Y", 0.5614, 0.104, 0.5738], ["O", 0.3719, 0.5835, 0.7169], ["O", 0.1602, 0.1759, 0.3087], ["Y", 0.7451, 0.2841, 0.3279], ["Al", 0.8237, 0.347, 0.5327], ["Y", 0.8263, 0.7304, 0.268], ["Al", 0.5666, 0.2257, 0.4477], ["O", 0.041, 0.7678, 0.2417], ["Y", 0.504, 0.0475, 0.7278], ["N", 0.9783, 0.8768, 0.3235], ["Al", 0.9789, 0.4887, 0.7519], ["N", 0.27, 0.0463, 0.2326], ["O", 0.5979, 0.5307, 0.2433], ["Y", 0.0965, 0.6161, 0.2756], ["Y", 0.3126, 0.6414, 0.6412], ["O", 0.2687, 0.9717, 0.3335], ["O", 0.3872, 0.6913, 0.8498], ["Al", 0.1792, 0.0674, 0.7447], ["O", 0.4791, 0.9092, 0.5231], ["Y", 0.5183, 0.9588, 0.8506], ["O", 0.2407, 0.7692, 0.4423], ["O", 0.0564, 0.6502, 0.3576], ["Y", 0.2433, 0.1196, 0.5036], ["O", 0.8572, 0.4321, 0.5981], ["O", 0.9676, 0.8585, 0.9064], ["O", 0.0816, 0.6532, 0.7191], ["N", 0.8012, 0.4698, 0.7549], ["Y", 0.7309, 0.4147, 0.6693], ["O", 0.376, 0.0962, 0.4419], ["O", 0.4294, 0.6612, 0.4565], ["N", 0.4708, 0.4974, 0.3412], ["O", 0.5783, 0.1637, 0.8144], ["O", 0.0431, 0.7686, 0.8206], ["Y", 0.8539, 0.823, 0.4785], ["Y", 0.0775, 0.2853, 0.7739], ["O", 0.5915, 0.9266, 0.7734], ["O", 0.3517, 0.062, 0.5636], ["O", 0.0351, 0.912, 0.7183], ["Y", 0.1772, 0.8435, 0.6673], ["Y", 0.506, 0.5202, 0.4285], ["Al", 0.579, 0.4409, 0.3074], ["O", 0.8837, 0.695, 0.42], ["Y", 0.9443, 0.0218, 0.8715], ["O", 0.6514, 0.176, 0.6582], ["N", 0.8687, 0.095, 0.3462], ["O", 0.7944, 0.6701, 0.669], ["O", 0.1124, 0.0779, 0.4036], ["O", 0.6647, 0.0923, 0.2785], ["Y", 0.1499, 0.3494, 0.5512], ["O", 0.569, 0.3539, 0.4047], ["O", 0.0952, 0.3489, 0.3959], ["O", 0.9385, 0.3958, 0.2816], ["O", 0.0041, 0.5938, 0.9044], ["N", 0.6394, 0.2902, 0.5152], ["N", 0.7029, 0.9099, 0.8797], ["O", 0.8034, 0.0041, 0.6868], ["Y", 0.8872, 0.2173, 0.6484], ["O", 0.6297, 0.1264, 0.41], ["Al", 0.0411, 0.5366, 0.5822], ["Al", 0.1304, 0.236, 0.4325], ["O", 0.9515, 0.3319, 0.7204], ["O", 0.6535, 0.6272, 0.5004], ["N", 0.0162, 0.1593, 0.4887], ["O", 0.2355, 0.5301, 0.2839], ["Y", 0.3495, 0.2093, 0.3673], ["Y", 0.2456, 0.8452, 0.5277], ["O", 0.31, 0.3178, 0.4453], ["N", 0.0273, 0.1585, 0.6033], ["O", 0.0858, 0.8949, 0.4896], ["Al", 0.1324, 0.9281, 0.2814], ["N", 0.106, 0.4977, 0.8019], ["Y", 0.0833, 0.3231, 0.3087], ["Y", 0.4623, 0.6604, 0.2928], ["Y", 0.568, 0.764, 0.5317], ["O", 0.7978, 0.169, 0.5524], ["Y", 0.0973, 0.535, 0.4313], ["Al", 0.9046, 0.0838, 0.5476], ["N", 0.014, 0.4587, 0.5127], ["N", 0.1728, 0.7133, 0.596], ["O", 0.3767, 0.8432, 0.686], ["O", 0.8061, 0.8985, 0.557], ["Y", 0.5977, 0.6909, 0.8353], ["Y", 0.5441, 0.4502, 0.5638], ["Y", 0.2969, 0.6962, 0.7658], ["O", 0.3005, 0.9313, 0.8915], ["Y", 0.8276, 0.1356, 0.4309], ["Y", 0.6566, 0.3869, 0.8191], ["Y", 0.5601, 0.5886, 0.6824], ["Y", 0.9105, 0.9085, 0.6407], ["Y", 0.2683, 0.1875, 0.6378], ["O", 0.1107, 0.4442, 0.6188], ["Y", 0.1584, 0.5387, 0.8816], ["Al", 0.7023, 0.9699, 0.3104], ["O", 0.3437, 0.7968, 0.247], ["O", 0.7117, 0.9151, 0.4531], ["Y", 0.4444, 0.0127, 0.2813], ["Y", 0.4786, 0.872, 0.4283], ["Y", 0.8884, 0.7094, 0.7539], ["O", 0.9036, 0.0703, 0.7931], ["O", 0.526, 0.2571, 0.3019], ["O", 0.3215, 0.3045, 0.5578], ["O", 0.7234, 0.7746, 0.765], ["O", 0.5059, 0.4636, 0.7983], ["O", 0.7672, 0.5276, 0.3192], ["N", 0.4853, 0.6208, 0.6015], ["O", 0.8684, 0.4108, 0.3999], ["Al", 0.2071, 0.9196, 0.8312], ["Y", 0.1197, 0.8598, 0.4022], ["Al", 0.872, 0.5663, 0.3778], ["O", 0.1039, 0.279, 0.8738], ["O", 0.1166, 0.9638, 0.6153], ["O", 0.7577, 0.6096, 0.8545], ["Al", 0.9378, 0.6983, 0.8779], ["O", 0.3171, 0.0694, 0.7051], ["Al", 0.0056, 0.0431, 0.3437], ["N", 0.5246, 0.3857, 0.6479], ["O", 0.6941, 0.8274, 0.2735], ["O", 0.1799, 0.0606, 0.8146], ["O", 0.3343, 0.9061, 0.7929], ["Al", 0.758, 0.9523, 0.7531], ["O", 0.5229, 0.8624, 0.3406], ["H", 0.2905, 0.1475, 0.2328], ["H", 0.2424, 0.0081, 0.1954], ["H", 0.5861, 0.4821, 0.21], ["H", 0.3315, 0.7871, 0.209], ["H", 0.1899, 0.2808, 0.8838], ["H", 0.4175, 0.4116, 0.7794], ["H", 0.2543, 0.9273, 0.9244], ["H", 0.6829, 0.8655, 0.917]]}, "definitions": "The barrier for holes is the channel's valence edge less the insulator's, and that for electrons is the insulator's conduction edge less the channel's. By our own rule, the glass's valence edge passes over one filled level for every 20 anions, which in oxides usually puts it 0.2 to 0.7 eV under the highest, and with nitrogen can put it further. Its conduction edge passes over up to as many empty levels that are spread over fewer than ten atoms.", "run_times": ["r²SCAN and HSE06 on the channel in our DFT code, 2 runs (3 to 12 atoms): 22 to 28 s each on 16 vCPUs (AMD EPYC, Intel Xeon).", "melt, quench and vibrations of the glass with PET-MAD, 6 runs (104 atoms): 1,314 to 2,002 s each on 4 vCPUs (AMD EPYC, Intel Xeon).", "r²SCAN relaxation of the glass in our DFT code, 6 runs (104 atoms): 103 to 409 s each on 16 vCPUs (AMD EPYC, Intel Xeon).", "levels of the glass in our DFT code, once with HSE06 and twice with dielectric-dependent PBE0, 6 runs (104 atoms): 169 to 601 s each on 16 vCPUs (AMD EPYC, Intel Xeon).", "melt and quench of the film with PET-MAD, 16 runs (130 atoms): 887 to 4,078 s each on 4 vCPUs (AMD EPYC, Intel Xeon).", "relaxation of the sheet on the film with PET-MAD and D3, 16 runs (166 atoms): 434 to 767 s each on 4 vCPUs (AMD EPYC).", "r²SCAN+rVV10 relaxation of the stack in our DFT code, 16 runs (166 atoms): 81 to 273 s each on 16 vCPUs (AMD EPYC, Intel Xeon)."]}